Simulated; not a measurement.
{"material": "P6/mmm SrAg₅(0001) on C2/m Hf₂Te(100)", "family": "joints between two conductors", "design": {"substrate": "Hf2Te", "film": "SrAg5", "fit": 1}, "method": "One abrupt interface between two stoichiometric slabs in vacuum, at 0 K, with the film strained to the substrate. Indices are on the axes of each space group's standard setting. Each crystal was relaxed beforehand in r²SCAN+rVV10 in VASP. The learned potential PET-MAD ranked its faces and endings, and with D3 chose the arrangement, and but for magnetic metals and some other magnets set the film's thinning and inner displacements and each slab's far face, which DFT holds as they are. r²SCAN+rVV10 in our DFT code (PAW, 480 eV, dipole correction) relaxed up to 6 Å on each side of the interface, and the same atoms of each slab alone, for up to three pairs of endings. The values are those of the pair with the highest work of separation less the cost of its two cuts, which is the potential's less what the bare slabs gain in DFT.", "check_against_measurements": {"summary": "The works were compared with published values for 30 pairs. The 6 pairs of solid elements, whose values rest on estimated surface energies, were 0.27 J/m² off (root mean square), but the 24 of a metal on a carbide, nitride or boride, mostly measured as liquid drops and then raised by 28% (the median by which the solid metals' calculated surface energies exceed their liquids' measured surface tensions), were 1.3 J/m² too high on average, and their differences hardly beat predicting none (1.15 against 1.26 J/m²). The work functions of 41 faces, nearly all of elements, were 0.31 eV off, and 0.11 eV too low on average. Works between other compounds, and the distance, are unchecked. About a fifth of the library was added after this comparison: most of its magnets, ordered alloys and semimetals, every crystal of over 24 atoms, and those with Pr, Nd or a noble gas.", "properties": {"work of separation": {"bar": "missed, with an error in a change of 1.18 J/m², against a bar of 0.45 and 1.44 for predicting no change", "least_change_taken_as_resolved": "1.45 J/m²"}, "contact potential": {"bar": "missed, with an error in a change of 0.41 eV, against a bar of 0.30 and 0.82 for predicting no change", "least_change_taken_as_resolved": "0.45 eV"}}}, "warnings": ["Nothing tests how far the two crystals would react in time, or whether this interface could be grown. Other faces, endings or oxygen contents can give very different values."], "substrate": {"formula": "Hf2Te", "space_group": "C2/m", "lattice_lengths_A": [15.157, 3.735, 10.036], "face": "(100)", "cells_in_the_ending": 1, "outer_planes_before_relaxing": "Hf₂Te, Te at 0.8 Å, Hf at 2.1 Å, Hf₂ at 2.5 Å", "on_the_relaxed_bare_face": "each element's outermost atom lies at a depth of 0.0 Å for Te and 0.3 Å for Hf", "bare_work_function_eV": 4.09}, "film": {"formula": "SrAg5", "space_group": "P6/mmm", "lattice_lengths_A": [5.697, 5.697, 4.548], "face": "(0001)", "cells_in_the_ending": 1, "outer_planes_before_relaxing": "Ag₃, SrAg₂ at 2.3 Å", "on_the_relaxed_bare_face": "each element's outermost atom lies at a depth of 0.0 Å for Ag and 2.1 Å for Sr", "note": "The lattice lengths are the unstrained crystal's, and the bare levels the strained film's.", "bare_work_function_eV": 4.17}, "fit": "4 cells of SrAg₅(0001) on 3 of Hf₂Te(100), with [1-100] along [001], in 112.4 Å² and 144 atoms; the film is strained by +1.7% and −1.7% in the plane and +0.1% along its normal", "values": {"work_of_separation_J_per_m2": 1.65, "shortest_distance_across_A": 2.78, "contact_potential_eV": 0.08}, "standard_errors": {}, "definitions": {"work_of_separation_J_per_m2": "The energy to part the interface into two relaxed slabs, with the film still strained.", "shortest_distance_across_A": "The shortest distance between an atom of the substrate and one of the film.", "contact_potential_eV": "The film's work function less the substrate's, on the bare faces that join."}, "search": ["the learned potential PET-MAD, with D3's dispersion, relaxed 32 placings of 2 pairs of endings, and has a work of separation of 1.72 J/m² for this one", "Hf₂Te ends, before relaxing and in one cell of its face, in Hf₂Te, Te at 0.8 Å, Hf at 2.1 Å, Hf₂ at 2.5 Å", "SrAg₅ ends, before relaxing and in one cell of its face, in Ag₃, SrAg₂ at 2.3 Å"], "other_endings": ["in the same DFT with SrAg₅ ending in SrAg₂, Ag₃ at 2.3 Å, which ranks 0.11 J/m² behind: contact potential −0.39 eV and work of separation 1.55 J/m², with a bare work function of 3.70 eV for SrAg₅ and Ag–Hf nearest across (its joined cell's furthest atom, of Sr, moved 0.67 Å)"], "bonding": "shortest distance across 2.78 Å (Ag–Hf, the film's atom first); contacts within 1.17 times their covalent radii and 0.7 Å of both atoms' shortest: Ag–Hf 13.3 per nm² at 2.78–3.44 Å, Ag–Te 6.2 per nm² at 2.91–3.18 Å", "structure": {"cell_A": [[0.0, 10.036, 0.0], [-11.204, 0.0, 0.0], [0.0, 0.0, 40.32]], "symbols": "Te Hf Hf Te Hf Hf Hf Hf Te Hf Hf Te Te Hf Hf Te Hf Hf Hf Hf Te Hf Hf Te Te Hf Hf Te Hf Hf Hf Hf Te Hf Hf Te Te Hf Hf Te Hf Hf Hf Hf Te Hf Hf Te Te Hf Hf Te Hf Hf Hf Hf Te Hf Hf Te Te Hf Hf Te Hf Hf Hf Hf Te Hf Hf Te Sr Ag Ag Ag Ag Ag Sr Ag Ag Ag Ag Ag Sr Ag Ag Ag Ag Ag Sr Ag Ag Ag Ag Ag Sr Ag Ag Ag Ag Ag Sr Ag Ag Ag Ag Ag Sr Ag Ag Ag Ag Ag Sr Ag Ag Ag Ag Ag Sr Ag Ag Ag Ag Ag Sr Ag Ag Ag Ag Ag Sr Ag Ag Ag Ag Ag Sr Ag Ag Ag Ag Ag", "substrate_atoms": 72, "positions_from_the_learned_potential_A": [[-5.6, 2.02, 6.95], [-3.74, 4.26, 7.08], [-5.6, 6.56, 7.31], [-3.74, 8.78, 7.71], [-3.74, 1.33, 9.05], [-5.6, 3.9, 9.44], [-3.73, 6.23, 9.59], [-5.6, 8.8, 9.95], [-5.6, 1.37, 11.29], [-3.73, 3.51, 11.94], [-5.6, 5.85, 11.97], [-3.73, 8.12, 12.05], [-7.47, 2.03, 14.55], [-5.6, 4.29, 14.63], [-7.47, 6.64, 14.66], [-5.62, 8.8, 15.32], [-5.62, 1.36, 16.66], [-7.45, 3.89, 17.08], [-5.57, 6.24, 17.13], [-3.73, 8.83, 17.47], [-3.73, 1.33, 18.87], [-5.64, 3.44, 19.51], [-3.73, 5.84, 19.57], [-5.57, 8.15, 19.55], [-1.87, 2.02, 6.95], [-0.0, 4.26, 7.08], [-1.87, 6.56, 7.31], [-0.0, 8.78, 7.71], [-0.0, 1.33, 9.05], [-1.87, 3.9, 9.44], [-0.0, 6.23, 9.59], [-1.87, 8.8, 9.95], [-1.87, 1.37, 11.29], [-0.0, 3.51, 11.94], [-1.87, 5.85, 11.97], [-0.0, 8.12, 12.05], [-3.73, 2.03, 14.55], [-1.87, 4.29, 14.63], [-3.73, 6.64, 14.66], [-1.85, 8.8, 15.32], [-1.85, 1.36, 16.67], [-3.73, 3.87, 17.1], [-1.89, 6.24, 17.13], [-11.17, 8.8, 17.53], [-11.18, 1.31, 18.92], [-1.83, 3.44, 19.5], [-0.06, 5.87, 19.54], [-1.89, 8.15, 19.55], [-9.34, 2.02, 6.95], [-7.47, 4.26, 7.08], [-9.34, 6.56, 7.31], [-7.47, 8.78, 7.71], [-7.47, 1.33, 9.05], [-9.34, 3.9, 9.44], [-7.47, 6.23, 9.59], [-9.34, 8.8, 9.95], [-9.34, 1.37, 11.29], [-7.47, 3.51, 11.94], [-9.34, 5.85, 11.97], [-7.47, 8.12, 12.05], [-11.2, 2.03, 14.55], [-9.34, 4.29, 14.63], [-11.2, 6.64, 14.66], [-9.33, 8.79, 15.32], [-9.33, 1.34, 16.66], [-0.01, 3.89, 17.08], [-9.33, 6.23, 17.15], [-7.49, 8.8, 17.53], [-7.49, 1.31, 18.91], [-9.33, 3.52, 19.46], [-7.41, 5.88, 19.55], [-9.34, 8.08, 19.66], [-0.87, 2.19, 33.13], [-0.88, 5.49, 33.37], [-3.68, 3.9, 33.37], [-10.68, 4.69, 31.06], [-0.88, 7.2, 31.07], [-2.28, 4.69, 31.06], [-0.88, 2.19, 28.78], [-0.88, 5.53, 28.78], [-3.68, 3.86, 28.78], [-10.68, 4.69, 26.52], [-0.88, 7.2, 26.48], [-2.28, 4.7, 26.5], [-0.87, 2.18, 24.1], [-0.85, 5.44, 24.24], [-3.68, 3.89, 24.19], [-10.7, 4.48, 21.9], [-0.85, 7.22, 22.14], [-2.28, 4.83, 21.91], [-6.48, 2.19, 33.13], [-6.48, 5.49, 33.37], [-9.28, 3.9, 33.37], [-5.08, 4.69, 31.06], [-6.48, 7.2, 31.07], [-7.88, 4.69, 31.06], [-6.48, 2.19, 28.78], [-6.48, 5.53, 28.78], [-9.28, 3.86, 28.78], [-5.07, 4.7, 26.5], [-6.47, 7.2, 26.48], [-7.88, 4.69, 26.52], [-6.48, 2.17, 24.13], [-6.51, 5.44, 24.23], [-9.28, 3.87, 24.24], [-5.08, 4.8, 21.92], [-6.5, 7.2, 22.13], [-7.85, 4.44, 21.89], [-3.68, 7.21, 33.13], [-3.68, 0.48, 33.37], [-6.48, 8.92, 33.37], [-2.28, 9.71, 31.06], [-3.68, 2.18, 31.07], [-5.08, 9.71, 31.06], [-3.68, 7.2, 28.78], [-3.68, 0.51, 28.78], [-6.48, 8.88, 28.78], [-2.28, 9.74, 26.5], [-3.68, 2.2, 26.49], [-5.08, 9.73, 26.5], [-3.68, 7.23, 24.22], [-3.68, 0.59, 24.2], [-6.49, 8.95, 24.25], [-2.25, 9.89, 21.96], [-3.69, 2.31, 21.81], [-5.09, 9.88, 21.96], [-9.28, 7.21, 33.13], [-9.28, 0.48, 33.37], [-0.88, 8.92, 33.37], [-7.88, 9.71, 31.06], [-9.28, 2.18, 31.07], [-10.68, 9.71, 31.06], [-9.28, 7.2, 28.78], [-9.28, 0.51, 28.78], [-0.88, 8.88, 28.78], [-7.88, 9.69, 26.53], [-9.27, 2.17, 26.5], [-10.68, 9.71, 26.53], [-9.28, 7.16, 24.11], [-9.27, 0.44, 24.27], [-0.87, 8.95, 24.25], [-7.87, 9.7, 21.93], [-9.29, 2.05, 22.03], [-10.67, 9.69, 21.94]], "relaxed_positions_A": [[-5.6, 2.02, 6.95], [-3.74, 4.26, 7.08], [-5.6, 6.56, 7.31], [-3.74, 8.78, 7.71], [-3.74, 1.33, 9.05], [-5.6, 3.9, 9.44], [-3.73, 6.23, 9.59], [-5.6, 8.8, 9.95], [-5.6, 1.37, 11.29], [-3.73, 3.51, 11.94], [-5.6, 5.85, 11.97], [-3.73, 8.12, 12.05], [-7.47, 2.03, 14.55], [-5.6, 4.29, 14.63], [-7.47, 6.64, 14.66], [-5.63, 8.79, 15.31], [-5.63, 1.32, 16.68], [-7.46, 3.87, 17.11], [-5.59, 6.19, 17.07], [-3.73, 8.82, 17.45], [-3.74, 1.26, 18.87], [-5.62, 3.37, 19.47], [-3.73, 5.77, 19.48], [-5.56, 8.09, 19.54], [-1.87, 2.02, 6.95], [-0.0, 4.26, 7.08], [-1.87, 6.56, 7.31], [-0.0, 8.78, 7.71], [-0.0, 1.33, 9.05], [-1.87, 3.9, 9.44], [-0.0, 6.23, 9.59], [-1.87, 8.8, 9.95], [-1.87, 1.37, 11.29], [0.0, 3.51, 11.94], [-1.87, 5.85, 11.97], [0.0, 8.12, 12.05], [-3.73, 2.03, 14.55], [-1.87, 4.29, 14.63], [-3.73, 6.64, 14.66], [-1.84, 8.79, 15.3], [-1.83, 1.32, 16.68], [-3.73, 3.85, 17.11], [-1.88, 6.19, 17.07], [-11.16, 8.79, 17.53], [-11.18, 1.25, 18.95], [-1.84, 3.37, 19.47], [-0.08, 5.81, 19.51], [-1.9, 8.1, 19.55], [-9.34, 2.02, 6.95], [-7.47, 4.26, 7.08], [-9.34, 6.56, 7.31], [-7.47, 8.78, 7.71], [-7.47, 1.33, 9.05], [-9.34, 3.9, 9.44], [-7.47, 6.23, 9.59], [-9.34, 8.8, 9.95], [-9.34, 1.37, 11.29], [-7.47, 3.51, 11.94], [-9.34, 5.85, 11.97], [-7.47, 8.12, 12.05], [-11.2, 2.03, 14.55], [-9.34, 4.29, 14.63], [-11.2, 6.64, 14.66], [-9.34, 8.78, 15.3], [-9.34, 1.31, 16.69], [-0.0, 3.87, 17.11], [-9.34, 6.19, 17.12], [-7.51, 8.79, 17.53], [-7.49, 1.25, 18.95], [-9.33, 3.45, 19.49], [-7.39, 5.81, 19.51], [-9.34, 8.02, 19.68], [-0.88, 2.2, 33.16], [-0.88, 5.5, 33.4], [-3.68, 3.91, 33.39], [-10.68, 4.7, 31.08], [-0.88, 7.21, 31.09], [-2.28, 4.7, 31.08], [-0.88, 2.19, 28.8], [-0.88, 5.54, 28.8], [-3.68, 3.86, 28.8], [-10.68, 4.7, 26.53], [-0.88, 7.21, 26.5], [-2.28, 4.7, 26.52], [-0.87, 2.18, 24.07], [-0.88, 5.45, 24.25], [-3.68, 3.93, 24.18], [-10.68, 4.51, 21.91], [-0.85, 7.22, 22.14], [-2.26, 4.8, 21.86], [-6.48, 2.2, 33.16], [-6.48, 5.5, 33.4], [-9.28, 3.91, 33.39], [-5.08, 4.7, 31.08], [-6.48, 7.21, 31.09], [-7.88, 4.7, 31.08], [-6.48, 2.19, 28.8], [-6.48, 5.54, 28.8], [-9.28, 3.86, 28.8], [-5.08, 4.7, 26.51], [-6.48, 7.21, 26.5], [-7.88, 4.7, 26.54], [-6.49, 2.17, 24.08], [-6.49, 5.44, 24.25], [-9.28, 3.9, 24.28], [-5.11, 4.78, 21.87], [-6.52, 7.2, 22.13], [-7.88, 4.48, 21.9], [-3.68, 7.21, 33.16], [-3.68, 0.48, 33.4], [-6.48, 8.93, 33.39], [-2.28, 9.72, 31.08], [-3.68, 2.19, 31.09], [-5.08, 9.72, 31.08], [-3.68, 7.21, 28.8], [-3.68, 0.52, 28.8], [-6.48, 8.88, 28.8], [-2.28, 9.74, 26.51], [-3.68, 2.21, 26.5], [-5.08, 9.74, 26.51], [-3.68, 7.26, 24.16], [-3.68, 0.6, 24.22], [-6.52, 8.93, 24.27], [-2.26, 9.84, 21.99], [-3.69, 2.27, 21.84], [-5.11, 9.83, 21.99], [-9.28, 7.21, 33.16], [-9.28, 0.48, 33.4], [-0.88, 8.93, 33.39], [-7.88, 9.72, 31.08], [-9.28, 2.19, 31.09], [-10.69, 9.72, 31.08], [-9.28, 7.21, 28.8], [-9.28, 0.52, 28.8], [-0.88, 8.88, 28.8], [-7.88, 9.71, 26.56], [-9.28, 2.18, 26.51], [-10.68, 9.71, 26.56], [-9.29, 7.15, 23.99], [-9.28, 0.39, 24.29], [-0.85, 8.94, 24.27], [-7.89, 9.71, 21.95], [-9.29, 2.07, 22.1], [-10.68, 9.71, 21.95]], "largest_force_eV_per_A": 0.042}, "run_times": ["structure search with the learned potential PET-MAD and D3 (144 atoms): 298 s on 16 vCPUs (AMD EPYC).", "r²SCAN+rVV10 relaxation of a slab in our DFT code, 5 runs (72 to 144 atoms): 69 to 773 s each on 16 vCPUs (AMD EPYC).", "r²SCAN+rVV10 single point of a slab in our DFT code, 2 runs (144 atoms): 385 to 558 s each on 60 vCPUs (Intel Xeon).", "r²SCAN+rVV10 single point of a slab in our DFT code, 3 runs (72 atoms): 145 to 382 s each on 16 vCPUs (AMD EPYC, Intel Xeon)."]}